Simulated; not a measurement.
{"formula": "Ca4Ta2O9", "space_group": "P-3c1", "property": "effective masses", "method": {"name": "r²SCAN without spin–orbit coupling or phonons, as the bare bands' conductivity masses, averaged over each edge's carriers at 300 K", "program": "The DFT code and BoltzTraP2 26.3.1"}, "notes": ["A carrier's mass is the harmonic mean over directions.", "The distance to the next band is the least at one k-point, among the states within 0.1 eV of the edge.", "A density-of-states mass gives the effective density of states at 300 K, and can lie under the conductivity mass where a band isn't parabolic.", "Spin–orbit coupling on its heavy atoms can change the masses markedly.", "Values are capped at 50 mₑ. A heavier mass is only rough, and the interpolation's noise can make it far too light.", "The remaining notes are on the crystal's structure and ground state.", "In a wide-gap oxide of Ti, V, Nb, Ta, Mo or W, the gap in r²SCAN is typically 0 to 15% below the measured edge of absorption, by our tests."], "caution": "Some of these results are doubtful; see the notes after them.", "values": {"electron_mass_mₑ": 5.5, "electron_masses_by_direction_mₑ": {"in the ab plane": 7.8, "along c": 3.5}, "electron_density_of_states_mass_mₑ": 9.0, "effective_density_of_conduction_states_at_300_K_per_cm3": 6.7e+20, "conduction_bottom_at": "Γ", "distance_to_the_next_conduction_band_eV": 0.0, "hole_mass_mₑ": 26, "hole_masses_by_direction_mₑ": {"in the ab plane": 20, "along c": "over 50"}, "hole_density_of_states_mass_mₑ": 17, "effective_density_of_valence_states_at_300_K_per_cm3": 1.7e+21, "valence_top_at": "Γ", "distance_to_the_next_valence_band_eV": 0.0}, "structure": {"cell": {"a": 5.624, "c": 14.736}, "sites": [["Ca", "4d", "1/3", "2/3", 0.0245], ["Ca", "4d", "1/3", "2/3", 0.3051], ["Ta", "4c", 0, 0, 0.1464], ["O", "6f", 0.2617, 0, 0.25], ["O", "12g", 0.0403, 0.3233, 0.911]], "relaxed_in": "r²SCAN", "starting_structure": "a calculated one from the Materials Project"}, "ground_state": {"method": "r²SCAN", "program": "dft", "energy_above_hull_meV_per_atom": 16, "magnetic_order": "none"}, "notes_on_the_results": {"notes": ["Holes, whose edge lies at Γ: 19.6 mₑ in the ab plane and 80 along c, with a harmonic mean of 26.2. Their density-of-states mass, with all bands and valleys, is 16.8 mₑ. At the edge's own wavevector, the next band lies 0.05 eV lower. Among the states within 0.1 eV of the edge, that vertical distance falls to zero.", "The remaining notes are on the crystal's structure and ground state.", "The crystal lies 16 meV per atom above another structure of this formula, one from the Materials Project in space group P2_1/c."], "on_the_method": {"known_error": "We have no test on bands as narrow as its electrons' and holes', whose masses depend strongly on the functional, and whose real carriers often hop as small polarons."}}, "run_times": {"this_property": ["r²SCAN single point with band energies, 6 runs (30 atoms, 36 k-points): from 12 s (bands at 19 k-points) to 71 s (bands at 320 k-points) on 16 vCPUs (AMD EPYC), summing to 3.8 min.", "BoltzTraP2, band interpolation and Boltzmann transport (30 atoms, 16 bands, 469 irreducible k-points): 16 s on 4 vCPUs (AMD EPYC).", "Together these used 62 vCPU-minutes."]}}